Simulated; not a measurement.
{"formula": "Ca3Ni6Sb4As2", "space_group": "Immm", "property": "optical response and colour of a metal", "method": {"name": "r²SCAN", "program": "dft", "known_error": "In our tests on 21 metals, its reflectance near 633 nm missed the measured one by 4 percentage points in the median, but by 19 to 28 in copper, TiN and AuAl₂, and in an earlier test by 38 in VN."}, "notes": ["The spectrum is that of independent particles, without local fields or spin–orbit coupling. The free electrons' damping isn't calculated, but taken as 0.1 eV. The transitions between bands are smeared by 0.1 eV, and their lifetimes, which would smooth peaks and dips, are left out.", "A reflectance is a flat surface's at normal incidence, and the colour is that of its mirror reflection in daylight. They and ε are means over polarisations. The film is free-standing and has that mean ε, and the sunlight is AM1.5G. The sphere is far smaller than the wavelength, and a value for a range is a mean over photon energy. The dip is the lowest clear local minimum from 390 to 750 nm, and its place is only rough.", "The lowest plasmon is taken as the first energy at which ε₁ rises through zero with an ε₂ under 2, or under 5 if that zero is sharp. The strongest peak of energy loss can lie far higher. Over 8 eV ε₁ often grazes zero, so the plasmon can be many eV wide, and another zero could have counted. Its energy hasn't been tested against measurement."], "values": {"unscreened_plasma_energy_of_free_electrons_eV": 3.94, "least_unscreened_plasma_energy_over_polarisations_eV": 2.56, "polarisation_of_plasmon_and_onset": "along b", "lowest_plasmon_eV": 15.38, "interband_onset_eV": null, "reflectance_percent": {"450 nm": 35, "550 nm": 49, "633 nm": 50, "650 nm": 50}, "permittivity_at_633_nm": {"ε1": 0.33, "ε2": 14}, "dip_in_reflectance": {"wavelength_nm": 440, "reflectance_percent": 35}, "interband_ε2": {"0.5 eV": 47, "0.75 eV": 30, "1 eV": 18, "1.25 eV": 17, "1.5 eV": 18, "2 eV": 14, "3 eV": 9.7, "5 eV": 6.7}, "colour_CIELAB": {"L*": 75, "a*": -2, "b*": 14, "C*": 14}, "sunlight_absorbed_by_an_opaque_piece_percent": 47, "daylight_through_a_10_nm_film_percent": 35, "width_of_hyperbolic_range_eV": 0.0, "absorption_of_a_small_sphere_in_water_um2_per_um3": {"400 to 700 nm": 21, "700 to 1350 nm": 7.7}, "mean_interband_ε2_from_800_to_2500_nm": 23}, "structure": {"cell": {"a": 4.22, "b": 10.468, "c": 12.795}, "sites": [["Ca", "2a", 0, 0, 0], ["Ca", "4i", 0, 0, 0.3391], ["Ni", "4h", 0, 0.2291, 0.5], ["Ni", "8l", 0, 0.2614, 0.1484], ["Sb", "8l", 0, 0.3593, 0.3299], ["As", "4g", 0, 0.3772, 0]], "relaxed_in": "r²SCAN", "starting_structure": "a calculated one, made by putting other elements into a structure from the Materials Project or the Crystallography Open Database and relaxing it with the learned potential PET-OMat"}, "ground_state": {"method": "r²SCAN", "program": "dft", "energy_above_hull_meV_per_atom": 33, "magnetic_order": "none"}, "notes_on_the_results": {"notes": ["The free electrons' plasma energy is 3.94 eV (3.9 along a, 5.0 along b and 2.6 along c). The plasmon is given for light polarised along b, where the crystal conducts best. That polarisation's ε₁ first rises through zero at 2.61 eV, but with an ε₂ of 5.3 that is too damped to count as a plasmon. The lowest zero that is sharp, or has little loss, is the plasmon at 15.38 eV.", "Up to 8 eV, the mean ε₂ of the transitions between bands has a local peak of 8.3 at 6.4 eV. For light polarised along b, the ε₂ of the transitions between bands is already over 1 at 0.3 eV, the lowest energy that is looked at, so no onset is given. A clear window, in which it stays under 1 just above the plasmon, is looked for only where the plasmon lies under 5 eV.", "At 633 nm, by axis, ε is 2.4 + 15i along a, −6.4 + 11i along b and 5.0 + 16i along c. Depending on the polarisation, it reflects 47% along a, 59% along b and 46% along c, a contrast of 13 points.", "Between 0.5 and 5 eV, a small sphere of it in water absorbs with its most prominent peak at 2.52 eV, where its cross-section for each volume is 29 μm² per μm³ and ε is −1.5 + 5.6i for the polarisation that absorbs most. By 5 eV that cross-section has risen further, to 57. The sphere's plasmon needs ε₁ near −3.5 and a small ε₂.", "From 1.17 eV to 2.61 eV, ε₁ is negative for one polarisation and positive for another, and that is the widest of several such stretches. But to count as hyperbolic it has to be larger in size than ε₂ in both, and no such range is 0.05 eV wide. Within that stretch it comes nearest at 1.84 eV, where ε is 2.8 + 15i along a, −8.5 + 12i along b and 5.4 + 14i along c."]}, "run_times": {"this_property": ["r²SCAN single point with independent-particle optics (15 atoms, 288 k-points, 144-point k-mesh for the optics, 243 bands, k·p interpolation between the k-points): 83 s on 16 vCPUs (Intel Xeon)."]}}